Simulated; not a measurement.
{"formula": "HgZn2S3", "space_group": "Fdd2", "property": "point defect", "of": {"defect": "S vacancy", "site": ["S", "16b", 0.0161, 0.4207, 0.6224]}, "method": {"name": "DD-RSH-CAM supercell at one k-point, with the atoms held where r²SCAN left them after a search in PBEsol, and corrected for its size", "program": "VASP 6.6.1, with our DFT code for the band gap and the permittivities, and pydefect 0.10.1 for the correction", "known_error": "Seven anion vacancies' levels were 0.2 eV from measured ones on average."}, "notes": ["Charges from +2 to 0 were calculated, in a supercell of 72 atoms whose images lie 11.1 Å apart. There, at one mean-value k-point, away from Γ, VASP relaxed nine defect structures with PBEsol, and then, with r²SCAN, the best at each charge that the defect held. A relaxation stops, often at its first step in the second functional, once it is predicted to gain under 4 meV more in the first or 8 meV in the second, and that gain is counted. One that runs out of steps may have up to 50 meV left. The size correction (after Kumagai and Oba) uses a static permittivity of 11.5 to 12.2 by axis. Of three sites it is on the one that is lowest at a charge of +2, by 0.22 and 0.28 eV in PBEsol. Its other charges were started only there, and on another site its levels may differ.", "VASP then ran DD-RSH-CAM on four of the defect's structures and on the perfect cell, with the atoms held. Those are the states that were stable in r²SCAN or might become so, and the hybrid hasn't tested any other charge. The valence-band top is the perfect cell's highest level, moved by r²SCAN's step from its k-point to the true top, and the gap of 2.6 eV is DD-RSH-CAM's by our DFT code. These values leave out spin–orbit coupling, which hardly changes the ground state's gap. DD-RSH-CAM's share of exact exchange falls from 100% at short range to 16% at long range, which is the inverse of the crystal's electronic permittivity, and is half way between at 0.4 Å.", "The remaining notes are on the crystal's structure and ground state.", "The gap in r²SCAN is typically 20 to 30% too narrow, by our tests."], "caution": "Some of these results are doubtful; see the notes after them.", "values": {"host_band_gap_eV": 2.6, "stable_charges": [2, 0], "further_charges_may_be_stable": true, "transition_levels": [{"charges": "+2/0", "above_valence_band_eV": 1.25, "below_conduction_band_eV": 1.36}]}, "structure": {"cell": {"a": 7.88, "b": 23.652, "c": 11.056}, "sites": [["Hg", "16b", 0.0033, 0.1707, 0], ["Zn", "8a", 0, 0, 0.4993], ["Zn", "8a", 0, 0, 0.9994], ["Zn", "16b", 0.0003, 0.165, 0.4996], ["S", "16b", 0.0012, 0.2584, 0.1338], ["S", "16b", 0.0161, 0.4207, 0.6224], ["S", "16b", 0.0174, 0.0824, 0.617]], "relaxed_in": "r²SCAN", "starting_structure": "a calculated one from the Alexandria database"}, "ground_state": {"method": "r²SCAN", "program": "our DFT code", "energy_above_hull_meV_per_atom": 21, "magnetic_order": "none"}, "notes_on_the_results": {"notes": ["As the Fermi level rises through the gap, the defect's charge goes from +2 to 0. (+2/0) lies 1.25 eV above the valence-band top and 1.36 eV below the conduction-band bottom. It takes more than one electron at once (negative U), and there the charge +1 lies 0.58 eV higher. No negative state was found to be stable in the gap.", "Counting from the valence-band top, the study from r²SCAN's energies, in HSE06's gap of 2.1 eV, has (+2/0) at 0.85 eV. That puts (+2/0) 1.26 eV below HSE06's conduction-band bottom.", "At a charge of +2, its 2 nearest Zn (at first 2.32 Å away) move about 0.55 Å outwards, and its 2 nearest Hg (at first 2.55 Å away) move about 0.5 Å outwards. At a charge of 0, its 2 nearest Zn (at first 2.32 Å away) move about 0.35 Å outwards, and its 2 nearest Hg (at first 2.55 Å away) move about 0.85 Å inwards.", "No run was made at a negative charge, since the search stops where PBEsol shows no level of the defect's own for more electrons, so such a state isn't ruled out."]}, "run_times": {"this_property": ["Our DFT code, r²SCAN DFPT permittivity and Born charges with their ground state (24 atoms, 48 k-points, further k-points of its own for the field's response): 3.4 min on 16 vCPUs (AMD EPYC).", "Our DFT code, RPA@r²SCAN dielectric matrix at one q-point with its ground state (24 atoms, 2 k-points, 2,149 empty bands, 100 eV screening cutoff): 3.0 min on 16 vCPUs (AMD EPYC).", "Our DFT code, DD-RSH-CAM single point (24 atoms, 32 k-points): 3.4 min on 32 vCPUs (Intel Xeon).", "Our DFT code, r²SCAN single point (24 atoms, 25 k-points): 24 s on 4 vCPUs (AMD EPYC).", "Our DFT code, HSE06 single point (24 atoms, 32 k-points): 2.3 min on 32 vCPUs (AMD EPYC).", "Our DFT code, r²SCAN single point with band energies (24 atoms, 48 k-points, bands at 4 k-points): 37 s on 4 vCPUs (AMD EPYC).", "Our DFT code, r²SCAN DFPT Γ-point phonons, permittivity and Born charges with their ground state (24 atoms, 48 k-points, further k-points of its own for the field's response): 6.1 min on 16 vCPUs (AMD EPYC).", "pydefect, finite-size charge corrections, 17 runs: 2 to 4 s each on 4 vCPUs, summing to 45 s.", "Its runs, timed or not, include those on the perfect crystal, and the semilocal search for the defect's structures."]}}